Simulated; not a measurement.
{"formula": "Au(SeH)Se", "space_group": "C2/m", "property": "electric field gradients and quadrupole couplings", "method": {"name": "r²SCAN+rVV10", "program": "dft", "known_error": "These runs use's own PAW data, which differ from the ground state's."}, "notes": ["The gradients are for atoms at rest. Vzz is the tensor's principal value of largest size. A coupling is the size of eQVzz/h, for the isotope's tabulated quadrupole moment Q (Stone, IAEA, INDC(NDS)-0833, 2021). A site's number counts its element's sites in the structure's order.", "Spin–orbit coupling is left out, which can move the gradients at and beside Au. In our tests it moved some heavy elements' by next to nothing, and Bi's in Bi₂Se₃ by over half.", "Our tests had no ²H."], "caution": "Some of these results are doubtful; see the notes after them.", "values": {"sites": {"Au": {"Vzz_1e21_V_per_m2": 24.1, "asymmetry": 0.35, "Vzz_axis": "at 88° to its shortest bond (to Se)", "isotope": "197Au", "quadrupole_coupling_size_MHz": 319, "highest_NQR_line_MHz": 162}, "H": {"Vzz_1e21_V_per_m2": 1.09, "asymmetry": 0.01, "isotope": "2H", "quadrupole_coupling_size_MHz": 0.075, "highest_NQR_line_MHz": 0.057}, "Se1": {"Vzz_1e21_V_per_m2": 12.2, "asymmetry": 0.79}, "Se2": {"Vzz_1e21_V_per_m2": -39.1, "asymmetry": 0.16}}}, "structure": {"cell": {"a": 12.367, "b": 3.694, "c": 7.534, "beta": 109.41}, "sites": [["Au", "4i", -0.0014, 0, 0.2645], ["H", "4i", 0.3638, 0, 0.8926], ["Se", "4i", 0.3578, 0, 0.6884], ["Se", "4i", 0.3582, 0, 0.2027]], "relaxed_in": "r²SCAN+rVV10", "starting_structure": "a calculated one, made by putting other elements into a structure from the Materials Project or the Crystallography Open Database and relaxing it with the learned potential PET-OMat"}, "ground_state": {"method": "r²SCAN+rVV10", "program": "dft", "energy_above_hull_meV_per_atom": 35, "magnetic_order": "none"}, "notes_on_the_results": {"notes": ["By Löwdin's projections in the DFT code, Au's d orbitals hold 9.46 electrons, and dxy + dx²−y² − (dxz + dyz)/2 − dz² is −0.40, with z along the axis of Vzz. These counts move charge from anions to cations, so they compare only between sites with like neighbours, and to about 0.03 electron. A positive imbalance makes Vzz more positive, but uneven p orbitals, which aren't counted, often outweigh it.", "The gradient at Au is less sure than the known error says. Those of linear gold(I) were 11 to 38% too small, and those of square-planar gold(III) up to 1.9 mm/s off, most of all where the measured one is near zero.", "At H, Se1 and Se2, a coarser mesh of k-points may change the gradient by up to a quarter, or by 0.04 × 10²¹ V/m² where it is small.", "The remaining notes are on the crystal's structure and ground state.", "The crystal's relaxation moved far from the starting structure.", "The ground state's bands, in r²SCAN+rVV10, touch or overlap only slightly, and that functional can close a real gap."]}, "run_times": {"this_property": ["r²SCAN+rVV10 single point with electric field gradients (8 atoms, 2,400 k-points): 31 s on 16 vCPUs (Intel Xeon).", "r²SCAN+rVV10 single point with electric field gradients on a coarser k-mesh as a check (8 atoms, 1,152 k-points): 2.5 min on 4 vCPUs (Intel Xeon).", "r²SCAN+rVV10 single point (8 atoms, 540 k-points): 7 s on 16 vCPUs (AMD EPYC).", "Together these used 20 vCPU-minutes."]}}